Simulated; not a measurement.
{"formula": "C15H8FNO2", "space_group": "P-1", "property": "electric field gradients and quadrupole couplings", "method": {"name": "r²SCAN+rVV10", "program": "dft", "known_error": "In our tests on 74 crystals, 83 quadrupole couplings of various elements lay typically 10% from the measured ones, and within 25% four times in five, though small ones can be far off."}, "notes": ["The gradients are for atoms at rest. Vzz is the tensor's principal value of largest size. A coupling is the size of eQVzz/h, for the isotope's tabulated quadrupole moment Q (Stone, IAEA, INDC(NDS)-0833, 2021). A site's number counts its element's sites in the structure's order.", "Our tests had no ²H, and no ¹⁴N in a molecule. Where water or a CH₃, NH₃ or NH₄ group turns, a measured coupling is an average, and can be far smaller.", "The remaining notes are on the crystal's structure and ground state.", "In a crystal of molecules, the gap in r²SCAN+rVV10 was typically 35 to 45% narrower than by G₀W₀ in our tests."], "caution": "Some of these results are doubtful; see the notes after them.", "structure": {"cell": {"a": 5.343, "b": 9.145, "c": 10.964, "alpha": 83.53, "beta": 81.04, "gamma": 81.44}, "sites": [["C", "2i", 0.0197, 0.1294, 0.1363], ["C", "2i", 0.0406, 0.1992, 0.3374], ["C", "2i", 0.0561, 0.4217, 0.7895], ["C", "2i", 0.0678, 0.3635, 0.6756], ["C", "2i", 0.0877, 0.7764, 0.4595], ["C", "2i", 0.0936, 0.2627, 0.4431], ["C", "2i", 0.1135, 0.7287, 0.3395], ["C", "2i", 0.1335, 0.61, 0.1143], ["C", "2i", 0.1393, 0.2009, 0.2117], ["C", "2i", 0.171, 0.8755, 0.6182], ["C", "2i", 0.1932, 0.9429, 0.8161], ["C", "2i", 0.2754, 0.357, 0.4601], ["C", "2i", 0.2925, 0.9473, 0.691], ["C", "2i", 0.3042, 0.7613, 0.2413], ["C", "2i", 0.3095, 0.7009, 0.1319], ["H", "2i", 0.0907, 0.1313, 0.0382], ["H", "2i", 0.1499, 0.5653, 0.0256], ["H", "2i", 0.1942, 0.4936, 0.7996], ["H", "2i", 0.285, 0.9946, 0.8784], ["H", "2i", 0.3022, 0.2578, 0.1749], ["H", "2i", 0.3735, 0.4717, 0.5932], ["H", "2i", 0.4456, 0.8305, 0.2516], ["H", "2i", 0.4592, 0.9998, 0.6517], ["O", "2i", 0.247, 0.8622, 0.4934], ["O", "2i", 0.442, 0.4008, 0.3772], ["N", "2i", 0.2514, 0.3988, 0.5783], ["F", "2i", 0.4942, 0.7299, 0.0367]], "relaxed_in": "r²SCAN+rVV10", "starting_structure": "a measured one from the Crystallography Open Database"}, "values": {"sites": {"C1": {"Vzz_1e21_V_per_m2": 2.63, "asymmetry": 0.08}, "C2": {"Vzz_1e21_V_per_m2": 1.95, "asymmetry": 0.62}, "C3": {"Vzz_1e21_V_per_m2": 2.28, "asymmetry": 0.25}, "C4": {"Vzz_1e21_V_per_m2": -2.52, "asymmetry": 0.28}, "C5": {"Vzz_1e21_V_per_m2": -3.65, "asymmetry": 0.35}, "C6": {"Vzz_1e21_V_per_m2": 1.1, "asymmetry": 0.48}, "C7": {"Vzz_1e21_V_per_m2": 1.48, "asymmetry": 0.35}, "C8": {"Vzz_1e21_V_per_m2": 2.36, "asymmetry": 0.24}, "C9": {"Vzz_1e21_V_per_m2": 2.82, "asymmetry": 0.26}, "C10": {"Vzz_1e21_V_per_m2": -3.8, "asymmetry": 0.71}, "C11": {"Vzz_1e21_V_per_m2": 2.66, "asymmetry": 0.11}, "C12": {"Vzz_1e21_V_per_m2": 2.63, "asymmetry": 0.81}, "C13": {"Vzz_1e21_V_per_m2": 2.23, "asymmetry": 0.25}, "C14": {"Vzz_1e21_V_per_m2": 1.89, "asymmetry": 0.14}, "C15": {"Vzz_1e21_V_per_m2": -4.18, "asymmetry": 0.99}, "H1": {"Vzz_1e21_V_per_m2": 2.91, "asymmetry": 0.06, "isotope": "2H", "quadrupole_coupling_size_MHz": 0.201, "highest_NQR_line_MHz": 0.154}, "H2": {"Vzz_1e21_V_per_m2": 2.92, "asymmetry": 0.07, "isotope": "2H", "quadrupole_coupling_size_MHz": 0.202, "highest_NQR_line_MHz": 0.155}, "H3": {"Vzz_1e21_V_per_m2": 2.82, "asymmetry": 0.08, "isotope": "2H", "quadrupole_coupling_size_MHz": 0.195, "highest_NQR_line_MHz": 0.151}, "H4": {"Vzz_1e21_V_per_m2": 2.9, "asymmetry": 0.07, "isotope": "2H", "quadrupole_coupling_size_MHz": 0.2, "highest_NQR_line_MHz": 0.154}, "H5": {"Vzz_1e21_V_per_m2": 2.89, "asymmetry": 0.05, "isotope": "2H", "quadrupole_coupling_size_MHz": 0.2, "highest_NQR_line_MHz": 0.152}, "H6": {"Vzz_1e21_V_per_m2": 2.35, "asymmetry": 0.25, "isotope": "2H", "quadrupole_coupling_size_MHz": 0.163, "highest_NQR_line_MHz": 0.132}, "H7": {"Vzz_1e21_V_per_m2": 2.94, "asymmetry": 0.08, "isotope": "2H", "quadrupole_coupling_size_MHz": 0.203, "highest_NQR_line_MHz": 0.156}, "H8": {"Vzz_1e21_V_per_m2": 2.87, "asymmetry": 0.08, "isotope": "2H", "quadrupole_coupling_size_MHz": 0.199, "highest_NQR_line_MHz": 0.153}, "O1": {"Vzz_1e21_V_per_m2": 14.5, "asymmetry": 0.4, "isotope": "17O", "quadrupole_coupling_size_MHz": 8.97, "highest_NQR_line_MHz": 2.61}, "O2": {"Vzz_1e21_V_per_m2": -12.9, "asymmetry": 0.66, "isotope": "17O", "quadrupole_coupling_size_MHz": 7.98, "highest_NQR_line_MHz": 2.23}, "N": {"Vzz_1e21_V_per_m2": -5.4, "asymmetry": 0.67, "Vzz_axis": "at 88° to the line to its nearest atom, an H", "isotope": "14N", "quadrupole_coupling_size_MHz": 2.67, "highest_NQR_line_MHz": 2.45}, "F": {"Vzz_1e21_V_per_m2": 27.6, "asymmetry": 0.15}}}, "ground_state": {"method": "r²SCAN+rVV10", "program": "dft", "energy_above_hull_meV_per_atom": 247, "magnetic_order": "none"}, "notes_on_the_results": {"notes": ["By Löwdin's projections, N's p orbital along the axis of Vzz holds 1.53 electrons, and the two across it 1.25 each on average. These counts move charge from anions to cations, so they compare only between sites with like neighbours, and to about 0.03 electron. In our tests such counts followed large changes of a gradient, but not always those of about 10%.", "Where the asymmetry is near 1, Vzz's sign and axis say little.", "The remaining notes are on the crystal's structure and ground state.", "Its volume ends 7% smaller than in the measured structure from which it began. The calculation leaves out thermal and zero-point expansion."]}, "run_times": {"this_property": ["r²SCAN+rVV10 single point with electric field gradients (54 atoms, 84 k-points): 27 s on 16 vCPUs (Intel Xeon).", "r²SCAN+rVV10 single point (54 atoms, 84 k-points): 36 s on 16 vCPUs (AMD EPYC).", "Together these used 17 vCPU-minutes."]}}